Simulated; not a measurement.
{"formula": "Mg2CoIrP2", "space_group": "Ibam", "property": "altermagnetism and spin splitting", "method": {"name": "r²SCAN", "program": "dft", "known_error": "Its classing of a given order agreed with a second analysis for all 137 antiferromagnets in our tests, so it is as sure as the calculated order and structure."}, "notes": ["The values leave out spin–orbit coupling.", "The remaining notes are on the crystal's structure and ground state.", "r²SCAN puts the magnetic metals Cr, Fe and Co too low in energy beside many of their compounds, so one that has been made can seem unstable, most of all where that element is among its competing phases.", "r²SCAN can give a metal moments that are too large, or that the real one lacks, and can choose the wrong order."], "caution": "The crystal's structure or ground state is in some doubt; see the notes after the results.", "structure": {"cell": {"a": 5.561, "b": 11.681, "c": 5.509}, "sites": [["Mg", "8j", 0.2524, 0.3348, 0], ["Co", "4a", 0, 0, 0.25], ["Ir", "4b", 0.5, 0, 0.25], ["P", "8j", 0.2256, 0.1124, 0]], "relaxed_in": "r²SCAN", "starting_structure": "a calculated one from the Alexandria database"}, "values": {"is_altermagnet": false, "largest_spin_moment_within_a_sphere_μB": 1.0}, "ground_state": {"method": "r²SCAN", "program": "dft", "energy_above_hull_meV_per_atom": 114, "magnetic_order": "antiferromagnetic", "kind_of_order_is_decided_in_this_method": false}, "notes_on_the_results": {"notes": ["In the calculated order, spins are parallel out to 6.21 Å, and opposed in all of the Co–Co pairs at 6.47 Å and in all at 7.03 Å. The real crystal's pattern can be another.", "It isn't an altermagnet, since a translation takes one spin's atoms to the other's, which makes the two spins' bands the same at every k-point. None of the orders that were searched is one.", "The remaining notes are on the crystal's structure and ground state.", "The magnetic order is undecided, since the lowest states are too close to rank with confidence."]}}